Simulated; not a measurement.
{"formula": "Sb3O7", "space_group": "Imma", "property": "Bader charges", "method": {"name": "r²SCAN, with Bader's analysis of the density", "program": "our DFT code", "known_error": "In our tests on over 100 crystals, our DFT code's and VASP's mean charges of an element differed by 0.01 e in the median, and by about 0.3 e at most, in perchlorates, where our DFT code's match a calculation with all the electrons."}, "notes": ["Sites are numbered by element in the order of the structure's list, and are given only where an element's atoms differ by 0.05 e or more.", "A Bader charge is not an oxidation state: in a salt it's usually smaller, and in an alloy it also counts how the atoms share the space.", "Our own script averages the atoms' charges, and gives any maximum of the density on a bond between two like atoms of a non-metal or metalloid to those atoms.", "Electrons between the atoms, as in an electride, count as an atom's unless the density has a maximum there.", "The values leave out spin–orbit coupling."], "caution": "The crystal's structure or ground state is in some doubt; see the notes after the results.", "structure": {"cell": {"a": 7.179, "b": 7.251, "c": 10.469}, "sites": [["Sb", "4a", 0, 0, 0], ["Sb", "4b", 0, 0, 0.5], ["Sb", "4c", 0.25, 0.25, 0.25], ["O", "4e", 0, 0.25, 0.187], ["O", "4e", 0, 0.25, 0.5645], ["O", "4e", 0, 0.25, 0.9275], ["O", "16j", 0.2164, 0.0567, 0.3826]], "relaxed_in": "r²SCAN", "starting_structure": "a calculated one from the Materials Project"}, "values": {"mean_charges_e": {"Sb": 2.9, "O": -1.24}, "charges_of_unlike_sites_e": {"Sb1": 2.46, "Sb2": 3.1, "Sb3": 3.14, "O1": -1.31, "O2": -1.24, "O3": -1.1, "O4": -1.26}, "mean_basin_volumes_Å3": {"Sb": 10.4, "O": 14.5}}, "ground_state": {"method": "r²SCAN", "program": "our DFT code", "energy_above_hull_meV_per_atom": 126, "magnetic_order": "none"}, "notes_on_the_results": {"notes": ["The basins leave out 2% of the cell, where the density is under 0.001 electrons per bohr³.", "The remaining notes are on the crystal's structure and ground state.", "Learned potentials relaxed some other structures of this formula and put them higher, and DFT didn't calculate them, so one may still be lower.", "The ground state's bands, in r²SCAN, touch or overlap only slightly, and that functional can close a real gap."]}, "run_times": {"this_property": ["Our DFT code, r²SCAN single point with Bader charges (20 atoms, 7×7×7 k-mesh): 13 s on 16 vCPUs (AMD EPYC)."]}}